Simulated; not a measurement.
{"formula": "Na3Ca3GaP4", "space_group": "P6_3mc", "property": "spin–orbit splittings at the band edges", "method": {"name": "r²SCAN with spin–orbit coupling", "program": "dft", "known_error": "In our tests on 11 semiconductors with no atom heavier than tellurium, r²SCAN's split-off energies were typically 5% under the measured ones (in Carrier and Wei, arXiv:cond-mat/0403409), while its gaps are usually too narrow, and its spin splittings have had only one test against measurement (Sakano et al., arXiv:1205.3005)."}, "notes": ["The bands, and so the gap, were made self-consistent with spin–orbit coupling, with no atom moved.", "The remaining notes are on the crystal's structure and ground state.", "The gap in r²SCAN is typically 20 to 30% too narrow, by our tests."], "values": {"r²SCAN_gap_without_the_coupling_eV": 1.14, "r²SCAN_gap_with_the_coupling_eV": 1.13, "valence_top_at": "Γ", "conduction_bottom_at": "Γ", "valence_spin_splitting_meV": 0, "valence_spin_splitting_coefficient_α_eV_Å": "under 0.05", "conduction_spin_splitting_meV": 0, "conduction_spin_splitting_coefficient_α_eV_Å": "under 0.05"}, "structure": {"cell": {"a": 9.15, "c": 7.017}, "sites": [["Na", "6c", 0.1364, 0.8636, 0], ["Ca", "6c", 0.4757, 0.5243, 0.3272], ["Ga", "2b", "1/3", "2/3", 0.7064], ["P", "2b", "1/3", "2/3", 0.0551], ["P", "6c", 0.1913, 0.8087, 0.5998]], "relaxed_in": "r²SCAN", "starting_structure": "a measured one from the Crystallography Open Database"}, "ground_state": {"method": "r²SCAN", "program": "dft", "energy_above_hull_meV_per_atom": 0, "magnetic_order": "none"}, "notes_on_the_results": {"notes": ["Without the coupling, neither edge is a threefold level that lies clear of the other bands, so no split-off energy is given.", "Spins at the valence edge: the band's two branches lie within 1 meV of each other. Near Γ they have no splitting that is linear in k, or one with a coefficient under 0.05 eV Å. The fit gives about 0.010, which is too small to be resolved here.", "Spins at the conduction edge: the band's two branches lie within 1 meV of each other. Near Γ they have no splitting that is linear in k, or one with a coefficient under 0.05 eV Å."]}, "run_times": {"this_property": ["r²SCAN+SOC single point with band energies (22 atoms, 36 k-points, with a search for the band edges over many further k-points): 96 s on 16 vCPUs (AMD EPYC)."]}}